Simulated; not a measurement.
{"formula": "C26H20N6", "space_group": "P-1", "property": "electric field gradients and quadrupole couplings", "method": {"name": "r²SCAN+rVV10", "program": "dft", "known_error": "In our tests on 74 crystals, 83 quadrupole couplings of various elements lay typically 10% from the measured ones, and within 25% four times in five, though small ones can be far off."}, "notes": ["The gradients are for atoms at rest. Vzz is the tensor's principal value of largest size. A coupling is the size of eQVzz/h, for the isotope's tabulated quadrupole moment Q (Stone, IAEA, INDC(NDS)-0833, 2021). A site's number counts its element's sites in the structure's order.", "Our tests had no ²H, and no ¹⁴N in a molecule. Where water or a CH₃, NH₃ or NH₄ group turns, a measured coupling is an average, and can be far smaller."], "caution": "Some of these results are doubtful; see the notes after them.", "structure": {"cell": {"a": 6.637, "b": 7.791, "c": 10.432, "alpha": 106.09, "beta": 96.74, "gamma": 102.31}, "sites": [["C", "2i", 0.0092, 0.3259, 0.3449], ["C", "2i", 0.0178, 0.5299, 0.702], ["C", "2i", 0.0293, 0.0049, 0.6882], ["C", "2i", 0.0678, 0.9893, 0.5478], ["C", "2i", 0.1266, 0.5668, 0.8326], ["C", "2i", 0.1796, 0.89, 0.8623], ["C", "2i", 0.2086, 0.7498, 0.9131], ["C", "2i", 0.3769, 0.4456, 0.1252], ["C", "2i", 0.4472, 0.5864, 0.2488], ["C", "2i", 0.4474, 0.7656, 0.2509], ["C", "2i", 0.4793, 0.544, 0.3761], ["C", "2i", 0.4872, 0.3658, 0.3778], ["C", "2i", 0.4928, 0.6766, 0.5017], ["H", "2i", 0.0513, 0.6103, 0.3636], ["H", "2i", 0.0969, 0.3451, 0.4441], ["H", "2i", 0.1328, 0.9909, 0.3038], ["H", "2i", 0.1355, 0.1299, 0.7609], ["H", "2i", 0.1482, 0.456, 0.8724], ["H", "2i", 0.2187, 0.9667, 0.5276], ["H", "2i", 0.2385, 0.0356, 0.9193], ["H", "2i", 0.2961, 0.7858, 1.0152], ["H", "2i", 0.4762, 0.2576, 0.2837], ["H", "2i", 0.4871, 0.8162, 0.506], ["N", "2i", 0.071, 0.8504, 0.7355], ["N", "2i", 0.3139, 0.3241, 0.0237], ["N", "2i", 0.449, 0.9187, 0.259]], "relaxed_in": "r²SCAN+rVV10", "starting_structure": "a measured one from the Crystallography Open Database"}, "values": {"sites": {"C1": {"Vzz_1e21_V_per_m2": -3.16, "asymmetry": 0.56}, "C2": {"Vzz_1e21_V_per_m2": 2.88, "asymmetry": 0.19}, "C3": {"Vzz_1e21_V_per_m2": 4.07, "asymmetry": 0.33}, "C4": {"Vzz_1e21_V_per_m2": 2.71, "asymmetry": 0.66}, "C5": {"Vzz_1e21_V_per_m2": 4.34, "asymmetry": 0.09}, "C6": {"Vzz_1e21_V_per_m2": -3.86, "asymmetry": 0.59}, "C7": {"Vzz_1e21_V_per_m2": 3.28, "asymmetry": 0.21}, "C8": {"Vzz_1e21_V_per_m2": -3.69, "asymmetry": 0.17}, "C9": {"Vzz_1e21_V_per_m2": -3.32, "asymmetry": 0.37}, "C10": {"Vzz_1e21_V_per_m2": -3.82, "asymmetry": 0.17}, "C11": {"Vzz_1e21_V_per_m2": 2.18, "asymmetry": 0.74}, "C12": {"Vzz_1e21_V_per_m2": 2.62, "asymmetry": 0.14}, "C13": {"Vzz_1e21_V_per_m2": 2.3, "asymmetry": 0.23}, "H1": {"Vzz_1e21_V_per_m2": 2.89, "asymmetry": 0.06, "isotope": "2H", "quadrupole_coupling_size_MHz": 0.2, "highest_NQR_line_MHz": 0.153}, "H2": {"Vzz_1e21_V_per_m2": 2.79, "asymmetry": 0.09, "isotope": "2H", "quadrupole_coupling_size_MHz": 0.193, "highest_NQR_line_MHz": 0.149}, "H3": {"Vzz_1e21_V_per_m2": 2.47, "asymmetry": 0.08, "isotope": "2H", "quadrupole_coupling_size_MHz": 0.171, "highest_NQR_line_MHz": 0.131}, "H4": {"Vzz_1e21_V_per_m2": 2.6, "asymmetry": 0.1, "isotope": "2H", "quadrupole_coupling_size_MHz": 0.18, "highest_NQR_line_MHz": 0.139}, "H5": {"Vzz_1e21_V_per_m2": 2.74, "asymmetry": 0.05, "isotope": "2H", "quadrupole_coupling_size_MHz": 0.189, "highest_NQR_line_MHz": 0.144}, "H6": {"Vzz_1e21_V_per_m2": 2.8, "asymmetry": 0.05, "isotope": "2H", "quadrupole_coupling_size_MHz": 0.194, "highest_NQR_line_MHz": 0.148}, "H7": {"Vzz_1e21_V_per_m2": 2.51, "asymmetry": 0.11, "isotope": "2H", "quadrupole_coupling_size_MHz": 0.173, "highest_NQR_line_MHz": 0.135}, "H8": {"Vzz_1e21_V_per_m2": 2.8, "asymmetry": 0.07, "isotope": "2H", "quadrupole_coupling_size_MHz": 0.193, "highest_NQR_line_MHz": 0.148}, "H9": {"Vzz_1e21_V_per_m2": 2.81, "asymmetry": 0.05, "isotope": "2H", "quadrupole_coupling_size_MHz": 0.194, "highest_NQR_line_MHz": 0.148}, "H10": {"Vzz_1e21_V_per_m2": 2.88, "asymmetry": 0.05, "isotope": "2H", "quadrupole_coupling_size_MHz": 0.199, "highest_NQR_line_MHz": 0.152}, "N1": {"Vzz_1e21_V_per_m2": -2.33, "asymmetry": 0.26, "Vzz_axis": "at 87° to its shortest bond (to C)", "isotope": "14N", "quadrupole_coupling_size_MHz": 1.15, "highest_NQR_line_MHz": 0.94}, "N2": {"Vzz_1e21_V_per_m2": -6.08, "asymmetry": 0.96, "Vzz_axis": "towards a neighbouring C", "isotope": "14N", "quadrupole_coupling_size_MHz": 3.0, "highest_NQR_line_MHz": 2.98}, "N3": {"Vzz_1e21_V_per_m2": -6.23, "asymmetry": 0.95, "Vzz_axis": "along b (towards a neighbouring C)", "isotope": "14N", "quadrupole_coupling_size_MHz": 3.08, "highest_NQR_line_MHz": 3.04}}}, "ground_state": {"method": "r²SCAN+rVV10", "program": "dft", "energy_above_hull_meV_per_atom": 281, "magnetic_order": "none"}, "notes_on_the_results": {"notes": ["By Löwdin's projections, N1's p orbital along the axis of Vzz holds 1.37 electrons, and the two across it 1.21 each on average; N2's p orbital along the axis of Vzz holds 1.47 electrons, and the two across it 1.18 each on average; N3's p orbital along the axis of Vzz holds 1.48 electrons, and the two across it 1.18 each on average. These counts move charge from anions to cations, so they compare only between sites with like neighbours, and to about 0.03 electron. In our tests such counts followed large changes of a gradient, but not always those of about 10%.", "Where the asymmetry is near 1, Vzz's sign and axis say little.", "The remaining notes are on the crystal's structure and ground state.", "In our tests on crystals of molecules, so narrow a gap in r²SCAN+rVV10 was typically 25 to 40% narrower than HSE06's, which may itself be too narrow."]}, "run_times": {"this_property": ["r²SCAN+rVV10 single point with electric field gradients (52 atoms, 96 k-points): 19 s on 16 vCPUs (AMD EPYC).", "r²SCAN+rVV10 single point (52 atoms, 96 k-points): 31 s on 16 vCPUs (AMD EPYC).", "Together these used 13 vCPU-minutes."]}}